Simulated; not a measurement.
{"series": "Guests making the same hops into vacancies of amorphous TiN, in which only the guest changes", "guest": "Si", "host": "amorphous TiN", "what": "One Si atom on a site of Ti, hopping into a vacancy of that site's element beside it. A real glass needn't diffuse by vacancies, which can close up, above all when it's warm.", "method": "Plane-wave PAW DFT in our DFT code, in neutral cells at the host's own lattice, with a Gaussian smearing of 0.1 eV and no vibrational terms. r²SCAN relaxed the atoms to about 0.025 eV/Å, and ran climbing-image elastic bands to 0.06, at the one k-point (¼, ¼, ¼) and without the program's default test that a top has only one unstable direction. Its energies are single points with a search for lower electronic states, on a shifted 2×2×2 mesh, with a smooth cutoff centred on 510 eV, and are extrapolated to no smearing. PBEsol and RPBE have the same structures, scaled to the host's volume in that functional, with no relaxation or search of their own, so a very low barrier can come out negative. They start from r²SCAN's state, or for a foreign guest from V to Ni afresh, with a moment on it.", "search": "The learned potential PET-MAD-S 1.6 tried 16 random vacancies, each with up to three of its nearest like atoms. 15 stayed open at both ends of a hop with a barrier, and each took its easiest such hop. r²SCAN ran 8 of them for the host's own atom, and these are among those that it confirmed. So they aren't a fair sample of all its sites, and probably favour that atom over a guest. A guest starts from that atom's band. The potential also relaxed three bowed paths for it, and r²SCAN ran the lowest that went another way, if that was about as low. Other neighbours' hops, and the vacancy's way back round the guest, weren't tried.", "definitions": "The substitution energy is that of exchanging a host atom for the guest, with both elements as reservoirs. It and the binding count from any lower state to which the host relaxed once its atom was put back (host_settled_by_eV). A vacancy's formation energy is against its own element too. The binding is positive where the guest makes the vacancy cheaper to form. The barrier is the path's top over its start. The activation over the host's own atom is the guest's barrier, less that atom's on the same hop and less the binding. An element's reference is its crystal, relaxed in each functional: diamond-type Si; hexagonal close-packed Ti. A rate is (kT/h) exp(−barrier/kT), with that prefactor assumed, for a guest that is already at the start. It ignores the hop back, and so is no rate of diffusion. Neighbours lie within 0.45 Å of the sum of the two covalent radii. Charges and volumes are Bader's, and are null where the program warned of unstable basins at or beside the guest, and for Be, whose charges proved erratic. Moments are Hirshfeld's, and in a host that is otherwise no magnet a small one on the cell alone may be an artefact. atoms_near lists those within 3.6 Å of the guest, by their x, y and z from it in Å. band is at the one k-point, and gives each image's distance of the guest from its start in Å, and its energy in eV. Of the other bands, an unfinished one was usually stopped as too high, so its top is no saddle, and one to no well ends under 0.05 eV below its top. band's_warnings are the program's own codes. estimated_change_at_a_relaxed_volume_eV comes from the pressures and the bulk modulus, and isn't included in any value.", "lab_check": "This sort of host hasn't been checked. In metallic glasses, changes between guests in the main method's mean activation over the host's own atom missed those in measured activation energies of diffusion by 105% of their size.", "known_errors": "Sites differ, and one guest's barriers in one host scatter by a median 60% of their mean. A missed path leaves a barrier too high. Twice as many bowed paths from another seed moved 48 barriers by a mean of 0.000 eV (0.0% of their mean size). Going from the one k-point to the mesh moved 1309 barriers of voids and vacancies by a mean of 0.05 eV (5% of their mean size), and a 3×3×3 mesh then moved 16 voids' barriers by a mean of 0.02 eV (1% of their mean size). VASP's r²SCAN, on the same structures, differed from 23 barriers by a mean of 0.005 eV (0.5% of their mean size). The test of a top's order left 13 voids' barriers unchanged, 12 of them in metallic glasses. Three more, in trial cells of nitrides, gave no comparison, as the repeat found a lower start. No larger cell was tried.", "the_host": {"cells": "2 periodic cells with no surface, chosen from four or five for a low energy and no strong Bragg peak, though so small a cell can be partly ordered or demixed. Learned potentials quenched them from the melt (PET-MAD-S 1.6 at about 700 and 2000 K/ps), with springs to keep hot anions from pairing. The learned PET-MAD-S 1.6 annealed each briefly and kept whichever of 340 or more local disturbances, swaps of unlike atoms among them, lowered it, and r²SCAN relaxed it to about zero stress. Such a glass can still settle further, and a deposited film can be more porous, less pure or crystalline.", "atoms_in_a_cell": {"N": 60, "Ti": 60}, "in_r²SCAN_without_spin": {"density_g_cm3": 4.77, "one_cell's_rough_bulk_modulus_GPa": 200, "states_at_the_Fermi_level_per_eV_and_atom": 0.4, "mean_Bader_charges_e": {"N": -1.73, "Ti": 1.73}}}, "over_the_hops": {"on_Ti_sites": {"substitution_energy_eV": {"count": 4, "mean": {"r²SCAN": 2.67, "PBEsol": 2.52, "RPBE": 2.48}, "r²SCAN's_range": [1.76, 3.12], "r²SCAN's_standard_error": 0.32, "methods'_agreement_beyond_0.05_eV": {"on_each_member's_sign": {"agree": 4, "disagree": 0}, "on_each_pair's_order": {"agree": 5, "disagree": 0, "too_close_to_tell": 1}}}, "binding_to_the_vacancy_eV": {"count": 4, "mean": {"r²SCAN": 0.4, "PBEsol": 0.38, "RPBE": 0.38}, "r²SCAN's_range": [0.31, 0.48], "r²SCAN's_standard_error": 0.04, "methods'_agreement_beyond_0.05_eV": {"on_each_member's_sign": {"agree": 4, "disagree": 0}, "on_each_pair's_order": {"agree": 1, "disagree": 1, "too_close_to_tell": 4}}}, "barrier_eV": {"count": 4, "mean": {"r²SCAN": 0.98, "PBEsol": 0.95, "RPBE": 0.87}, "r²SCAN's_range": [0.42, 1.23], "r²SCAN's_standard_error": 0.19, "methods'_agreement_beyond_0.05_eV": {"on_each_member's_sign": {"agree": 4, "disagree": 0}, "on_each_pair's_order": {"agree": 5, "disagree": 0, "too_close_to_tell": 1}}}, "activation_over_the_host's_own_atom_eV": {"count": 4, "mean": {"r²SCAN": -0.76, "PBEsol": -0.83, "RPBE": -0.65}, "r²SCAN's_range": [-1.45], "methods'_agreement_beyond_0.05_eV": {"on_each_member's_sign": {"agree": 4, "disagree": 0}, "on_each_pair's_order": {"agree": 6, "disagree": 0}}}}}, "hops": [{"hop": 1, "cell": 1, "between_sites_of": "Ti", "barrier_eV": {"r²SCAN": 0.42, "PBEsol": 0.49, "RPBE": 0.4}, "end_over_start_eV": {"r²SCAN": -0.3, "PBEsol": -0.08, "RPBE": -0.32}, "substitution_energy_eV": {"r²SCAN": 3.09, "PBEsol": 2.87, "RPBE": 2.86}, "binding_to_the_vacancy_eV": {"r²SCAN": 0.42, "PBEsol": 0.5, "RPBE": 0.37}, "activation_over_the_host's_own_atom_eV": {"r²SCAN": -0.95, "PBEsol": -0.96, "RPBE": -0.78}, "barrier_of_the_host's_own_atom_eV": {"r²SCAN": 0.94, "PBEsol": 0.95, "RPBE": 0.81}, "log10_of_the_hop's_rate_per_s": {"100 °C": {"r²SCAN": 7.3, "PBEsol": 6.3, "RPBE": 7.4, "spread": 1.1}, "400 °C": {"r²SCAN": 10.0, "PBEsol": 9.5, "RPBE": 10.1, "spread": 0.6}}, "in_r²SCAN": {"with_no_vacancy": {"distance_from_the_site_Å": 0.3, "neighbours": {"N": {"count": 4, "mean_Å": 1.8}, "Ti": {"count": 5, "shortest_Å": 2.67, "mean_Å": 2.89}}, "charge_e": 3.07, "volume_Å³": 3.6, "moment_μB": 0.0}, "at_the_start": {"neighbours": {"N": {"count": 4, "shortest_Å": 1.76, "mean_Å": 1.8}, "Ti": {"count": 3, "shortest_Å": 2.7, "mean_Å": 2.85}}, "charge_e": 3.09, "volume_Å³": 3.7, "moment_μB": 0.0}, "at_the_top": {"neighbours": {"N": {"count": 3, "shortest_Å": 1.7, "mean_Å": 1.71}, "Ti": {"count": 3, "shortest_Å": 2.66, "mean_Å": 2.92}}, "charge_e": 2.98, "volume_Å³": 4.7, "moment_μB": 0.0}, "moving_most_across_the_top": "the guest", "at_the_end": {"neighbours": {"N": {"count": 3, "shortest_Å": 1.76, "mean_Å": 1.77}, "Ti": {"count": 4, "shortest_Å": 2.5, "mean_Å": 2.82}}, "charge_e": 2.18, "volume_Å³": 7.9, "moment_μB": 0.0}, "jump_Å": 2.05, "neighbours_left_behind": 5, "other_atoms_that_moved_over_1_Å": [], "band": [[0.0, 0.0], [0.5, 0.39], [0.9, 0.28], [1.3, -0.38], [1.5, -0.43], [1.7, -0.04], [2.0, -0.28]], "band's_warnings": ["neb_end_point"], "moved_with_spin": false, "rise_in_the_cell's_pressure_from_start_to_top_GPa": 0.33, "estimated_change_at_a_relaxed_volume_eV": {"barrier": 0.01}}}, {"hop": 2, "cell": 1, "between_sites_of": "Ti", "barrier_eV": {"PBEsol": 1.01, "RPBE": 0.9}, "end_over_start_eV": {"r²SCAN": -0.64, "PBEsol": -0.71, "RPBE": -0.66}, "substitution_energy_eV": {"r²SCAN": 3.12, "PBEsol": 3.06, "RPBE": 2.86}, "binding_to_the_vacancy_eV": {"r²SCAN": 0.31, "PBEsol": 0.26, "RPBE": 0.33}, "activation_over_the_host's_own_atom_eV": {"PBEsol": -0.39, "RPBE": -0.23}, "barrier_of_the_host's_own_atom_eV": {"r²SCAN": 1.05, "PBEsol": 1.15, "RPBE": 0.8}, "vacancy's_formation_energy_with_no_guest_eV": {"r²SCAN": 2.95, "PBEsol": 3.41, "RPBE": 2.58}, "log10_of_the_hop's_rate_per_s": {"100 °C": {"r²SCAN": -1.9, "PBEsol": -0.8, "RPBE": 0.7, "spread": 2.6}, "400 °C": {"r²SCAN": 5.0, "PBEsol": 5.6, "RPBE": 6.4, "spread": 1.4}}, "in_r²SCAN": {"with_no_vacancy": {"distance_from_the_site_Å": 0.6, "neighbours": {"N": {"count": 2, "shortest_Å": 1.82, "mean_Å": 1.83}, "Ti": {"count": 8, "shortest_Å": 2.62, "mean_Å": 2.92}}, "charge_e": 0.98, "volume_Å³": 13.4, "moment_μB": 0.0}, "at_the_start": {"neighbours": {"N": {"count": 2, "shortest_Å": 1.77, "mean_Å": 1.8}, "Ti": {"count": 7, "shortest_Å": 2.69, "mean_Å": 2.89}}, "charge_e": 1.03, "volume_Å³": 14.3, "moment_μB": 0.0}, "at_the_top": {"neighbours": {"N": {"count": 2, "shortest_Å": 1.73, "mean_Å": 1.78}, "Ti": {"count": 2, "shortest_Å": 2.73, "mean_Å": 2.89}}, "charge_e": 1.67, "volume_Å³": 12.8, "moment_μB": 0.0, "cell's_moment_μB": 0.5}, "moving_most_across_the_top": "the guest", "at_the_end": {"neighbours": {"N": {"count": 3, "shortest_Å": 1.74, "mean_Å": 1.75}, "Ti": {"count": 2, "shortest_Å": 2.58, "mean_Å": 2.78}}, "charge_e": 2.35, "volume_Å³": 7.7, "moment_μB": 0.0}, "jump_Å": 2.17, "neighbours_left_behind": 7, "other_atoms_that_moved_over_1_Å": ["N 1.0"], "band": [[0.0, 0.0], [0.2, 0.38], [0.8, 1.11], [1.2, 0.77], [1.4, -0.42], [1.4, -0.47], [1.7, -0.28], [2.2, -0.59]], "moved_with_spin": false, "rise_in_the_cell's_pressure_from_start_to_top_GPa": 0.58, "estimated_change_at_a_relaxed_volume_eV": {"barrier": -0.02}}}, {"hop": 3, "cell": 2, "between_sites_of": "Ti", "barrier_eV": {"r²SCAN": 1.23, "PBEsol": 1.19, "RPBE": 1.1}, "end_over_start_eV": {"r²SCAN": 0.87, "PBEsol": 0.51, "RPBE": 0.77}, "substitution_energy_eV": {"r²SCAN": 2.69, "PBEsol": 2.54, "RPBE": 2.48}, "binding_to_the_vacancy_eV": {"r²SCAN": 0.48, "PBEsol": 0.39, "RPBE": 0.44}, "activation_over_the_host's_own_atom_eV": {"r²SCAN": -1.45, "PBEsol": -1.45, "RPBE": -1.26}, "barrier_of_the_host's_own_atom_eV": {"r²SCAN": 2.2, "PBEsol": 2.25, "RPBE": 1.92}, "vacancy's_formation_energy_with_no_guest_eV": {"r²SCAN": 2.98, "PBEsol": 3.53, "RPBE": 2.64}, "log10_of_the_hop's_rate_per_s": {"100 °C": {"r²SCAN": -3.7, "PBEsol": -3.2, "RPBE": -2.0, "spread": 1.7}, "400 °C": {"r²SCAN": 3.9, "PBEsol": 4.2, "RPBE": 4.9, "spread": 1.0}}, "in_r²SCAN": {"with_no_vacancy": {"distance_from_the_site_Å": 0.3, "neighbours": {"N": {"count": 5, "shortest_Å": 1.76, "mean_Å": 1.88}, "Ti": {"count": 4, "shortest_Å": 2.64, "mean_Å": 2.88}}, "charge_e": 3.1, "volume_Å³": 3.5, "moment_μB": 0.0}, "at_the_start": {"neighbours": {"N": {"count": 4, "shortest_Å": 1.73, "mean_Å": 1.76}, "Ti": {"count": 5, "shortest_Å": 3.04, "mean_Å": 3.11}}, "charge_e": 3.15, "volume_Å³": 3.4, "moment_μB": 0.0, "atoms_near": "N 1.27 -1.13 0.33; N -1.44 -0.97 0.17; N -0.15 1.19 1.29; N -0.17 0.41 -1.77; N 2.03 1.50 -0.56; Ti -2.19 -1.22 -1.71; N -0.13 -2.42 -1.85; Ti -0.97 -2.87 0.63; Ti 0.55 2.43 -1.89; Ti 0.57 -1.00 -2.94; Ti 0.39 3.03 0.79; Ti -1.95 1.40 2.09; Ti 1.69 -2.61 -0.94; Ti 2.82 -1.36 1.44; Ti -3.20 -0.89 0.96; Ti 3.07 1.45 1.11; N -1.21 3.31 -0.66"}, "at_the_top": {"neighbours": {"N": {"count": 3, "shortest_Å": 1.67, "mean_Å": 1.68}, "Ti": {"count": 4, "shortest_Å": 2.73, "mean_Å": 2.98}}, "charge_e": 3.02, "volume_Å³": 4.5, "moment_μB": 0.0, "cell's_moment_μB": 0.7, "atoms_near": "N -1.30 -0.49 -0.92; N 0.14 1.64 0.31; N 1.18 -1.15 -0.36; N -0.68 -1.85 1.76; Ti -0.54 -2.43 -1.13; N -2.25 0.63 1.65; N 0.83 0.32 2.81; Ti -1.72 2.29 0.87; Ti -3.03 -0.06 -0.24; Ti 3.04 -0.73 0.26; Ti 1.42 2.04 1.96; Ti 1.30 -2.92 0.93; Ti 0.93 3.18 -0.83; N 0.12 -1.80 -2.98; Ti -1.89 -0.55 -2.93; N 2.30 2.00 -1.81; Ti -2.49 -1.23 2.24; N 0.12 1.00 -3.42"}, "moving_most_across_the_top": "the guest", "at_the_end": {"neighbours": {"N": {"count": 5, "shortest_Å": 1.82, "mean_Å": 1.88}, "Ti": {"count": 7, "shortest_Å": 2.71, "mean_Å": 3.01}}, "charge_e": 3.1, "volume_Å³": 3.4, "moment_μB": 0.0, "cell's_moment_μB": 0.3}, "jump_Å": 2.03, "neighbours_left_behind": 5, "other_atoms_that_moved_over_1_Å": [], "band": [[0.0, 0.0], [0.1, 0.21], [0.1, 0.25], [0.3, 0.71], [0.8], [1.4, 1.2], [1.8, 0.83], [2.0, 0.87]], "band's_warnings": ["neb_end_point"], "moved_with_spin": false, "rise_in_the_cell's_pressure_from_start_to_top_GPa": 0.85, "estimated_change_at_a_relaxed_volume_eV": {"barrier": 0.01}}}, {"hop": 4, "cell": 2, "between_sites_of": "Ti", "barrier_eV": {"r²SCAN": 1.17, "RPBE": 1.08}, "end_over_start_eV": {"r²SCAN": 0.73, "PBEsol": 0.64, "RPBE": 0.62}, "substitution_energy_eV": {"r²SCAN": 1.76, "PBEsol": 1.6, "RPBE": 1.74}, "binding_to_the_vacancy_eV": {"r²SCAN": 0.4, "PBEsol": 0.39, "RPBE": 0.37}, "activation_over_the_host's_own_atom_eV": {"r²SCAN": -0.39, "PBEsol": -0.51, "RPBE": -0.34}, "barrier_of_the_host's_own_atom_eV": {"r²SCAN": 1.16, "PBEsol": 1.21, "RPBE": 1.05}, "vacancy's_formation_energy_with_no_guest_eV": {"r²SCAN": 2.35, "PBEsol": 2.69, "RPBE": 1.91}, "log10_of_the_hop's_rate_per_s": {"100 °C": {"r²SCAN": -2.9, "PBEsol": -1.9, "RPBE": -1.7, "spread": 1.2}, "400 °C": {"r²SCAN": 4.4, "PBEsol": 5.0, "RPBE": 5.0, "spread": 0.6}}, "in_r²SCAN": {"with_no_vacancy": {"distance_from_the_site_Å": 0.2, "neighbours": {"N": {"count": 4, "shortest_Å": 1.72, "mean_Å": 1.75}, "Ti": {"count": 6, "shortest_Å": 2.64, "mean_Å": 2.96}}, "charge_e": 3.13, "volume_Å³": 3.4, "moment_μB": 0.0}, "at_the_start": {"neighbours": {"N": {"count": 4, "shortest_Å": 1.73, "mean_Å": 1.75}, "Ti": {"count": 3, "shortest_Å": 2.79, "mean_Å": 2.87}}, "charge_e": 3.16, "volume_Å³": 3.4, "moment_μB": 0.0, "cell's_moment_μB": 0.7}, "at_the_top": {"neighbours": {"N": {"count": 3, "shortest_Å": 1.69, "mean_Å": 1.72}, "Ti": {"count": 5, "shortest_Å": 2.78, "mean_Å": 2.93}}, "charge_e": 3.02, "volume_Å³": 4.0, "moment_μB": 0.0, "cell's_moment_μB": 1.0}, "moving_most_across_the_top": "the guest", "at_the_end": {"neighbours": {"N": {"count": 4, "shortest_Å": 1.73, "mean_Å": 1.78}, "Ti": {"count": 6, "shortest_Å": 2.79, "mean_Å": 2.96}}, "charge_e": 3.05, "volume_Å³": 3.9, "moment_μB": 0.0, "cell's_moment_μB": 0.8}, "jump_Å": 1.95, "neighbours_left_behind": 4, "other_atoms_that_moved_over_1_Å": [], "band": [[0.0, 0.0], [0.1, 0.08], [0.1, 0.24], [0.2, 0.81], [0.6, 0.89], [1.1, 0.54], [1.2, 0.45], [1.2, 0.44], [1.6, 1.13], [1.9, 0.63]], "moved_with_spin": false, "rise_in_the_cell's_pressure_from_start_to_top_GPa": 0.4, "estimated_change_at_a_relaxed_volume_eV": {"barrier": 0.01}}}], "run_times": ["r²SCAN relaxations and elastic bands in our DFT code, for a hop into a vacancy, 4 runs (119 atoms): 20 to 43 s each on one H200.", "searches for lower electronic states, and single points in r²SCAN, PBEsol and RPBE, in our DFT code, 6 runs (119 to 120 atoms): 33 to 145 s each on one H200.", "a search for paths on the learned potential PET-MAD-S 1.6, 4 runs (119 atoms): 509 to 743 s each on 4 vCPUs (AMD EPYC, Intel Xeon).", "r²SCAN relaxations and elastic bands in our DFT code, for a hop into a vacancy, 4 runs (119 atoms): 26 to 33 s each on one H100.", "searches for lower electronic states, and single points in r²SCAN, PBEsol and RPBE, in our DFT code, 8 runs (119 to 120 atoms): 37 to 161 s each on one H100.", "r²SCAN relaxations in our DFT code, of a guest on the host's site, 4 runs (120 atoms): 130 to 208 s each on 8 vCPUs (AMD EPYC, Intel Xeon).", "r²SCAN relaxation of an element's crystal in our DFT code, 2 runs (2 atoms): 6 to 12 s each on 8 vCPUs (AMD EPYC).", "PBEsol relaxation of an element's crystal in our DFT code, 2 runs (2 atoms): 5 to 8 s each on 8 vCPUs (AMD EPYC).", "RPBE relaxation of an element's crystal in our DFT code, 2 runs (2 atoms): 6 to 8 s each on 8 vCPUs (AMD EPYC)."]}